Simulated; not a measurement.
{"formula": "K8O3I2", "space_group": "C2/m", "property": "orbital make-up of the electronic states", "method": {"name": "r²SCAN+rVV10, with Löwdin's projections of the states", "program": "our DFT code", "known_error": "In our tests on 61 crystals, our DFT code and VASP agreed within 0.05 eV on a centre and 1 point on a share nine times in ten, but another choice of orbitals often changes a share by 10 to 60% of itself, and typically moves a centre by 0.1 eV, or by 0.3 for an early metal's d and 0.7 for a metal's p."}, "notes": ["Our DFT code projects the states on free atoms' orbitals, made orthogonal by Löwdin's method, and our own script averages over energy, so counts and shares are approximate.", "A shell's centre is the mean energy of the middle 80% of its filled states, over all its element's atoms, and its marks are the means around their 10% and 90% points. Its count includes its share of the bonds, so a formally empty shell has one too.", "What a shell has below the lowest energy that is counted, as in the 2s bands of N, O and F, is left out, so its count can be short.", "Energies are from the valence-band top, and states are counted down to −12 eV, or −17 for K 3p. A shell may have gaps between its marks, so its centre is a mean and needn't be a level. Weight in a distant band can pull a mark far out, and the centre too.", "The shares of the highest filled and the lowest empty state are means over any states that are degenerate with them. Those within 0.3 eV can differ, since a flatter band nearby can outweigh that state.", "These states are calculated without spin–orbit coupling, which would split I 5p.", "The remaining notes are on the crystal's structure and ground state.", "The gap in r²SCAN+rVV10 is typically 20 to 30% too narrow, by our tests."], "caution": "Some of these results are doubtful; see the notes after them.", "structure": {"cell": {"a": 16.294, "b": 8.154, "c": 6.963, "beta": 108.78}, "sites": [["K", "4i", 0.0826, 0, 0.3938], ["K", "4i", 0.3981, 0, 0.4994], ["K", "8j", 0.0866, 0.2125, 0.8763], ["O", "2a", 0, 0, 0], ["O", "4h", 0, 0.2574, 0.5], ["I", "4i", 0.2725, 0, 0.8267]], "relaxed_in": "r²SCAN+rVV10", "starting_structure": "a calculated one from the Alexandria database"}, "values": {"filled_shells": {"K 3p": {"electrons_per_atom": 6.0, "centre_eV": -13.54, "lower_mark_eV": -14.0, "upper_mark_eV": -13.1}, "O 2p": {"electrons_per_atom": 5.4, "centre_eV": -0.24, "lower_mark_eV": -0.4, "upper_mark_eV": -0.1}, "I 5p": {"electrons_per_atom": 5.7, "centre_eV": -3.23, "lower_mark_eV": -3.4, "upper_mark_eV": -2.9}}, "shares_within_0.3_eV_of_the_valence_band_top_percent": {"O 2p": 92, "the rest": 8}, "shares_within_0.3_eV_of_the_conduction_band_bottom_percent": {"O 2p": 3, "I 5p": 1, "the rest": 96}, "shares_of_the_highest_filled_state_percent": {"O 2p": 94, "the rest": 6}, "shares_of_the_lowest_empty_state_percent": {"the rest": 99}}, "ground_state": {"method": "r²SCAN+rVV10", "program": "our DFT code", "energy_above_hull_meV_per_atom": 68, "magnetic_order": "none"}, "notes_on_the_results": {"notes": ["The highest energy at which K 3p holds most of the states is −12.83 eV, and the next band begins 9.35 eV above that.", "The rest of the states lies in shells that aren't named, such as most elements' outer s, or in no orbital, as between the atoms. At the conduction-band bottom it is so large that the named shells are a poor description. Most metals' empty p shells aren't projected on, so their neighbours' counts and shares take in part of that weight."]}, "run_times": {"this_property": ["Our DFT code, r²SCAN+rVV10 single point with density of states (13 atoms, 4×4×4 k-mesh, 576-point k-mesh for the density of states): 64 s on 16 vCPUs (Intel Xeon)."]}}